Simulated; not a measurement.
{"formula": "La3BiO6", "space_group": "R-3", "property": "shifts of the vibrations at Γ with pressure", "method": {"name": "harmonic modes at Γ, from force constants by perturbation theory in r²SCAN, in cells with 2% less and more volume, with the shape and atoms relaxed", "program": "The DFT code, with our own scripts for the modes and their slopes", "known_error": "In our tests on 14 insulators without moments, half of 62 measured slopes, all under 10 cm⁻¹ per GPa, were met within 0.4, and nine in ten within 1.1."}, "notes": ["A Grüneisen parameter is −d ln ν/d ln V, and a slope is that times the frequency over the bulk modulus, both at zero pressure and 0 K.", "Under 50 cm⁻¹ neither a Grüneisen parameter nor a slope counts as a value, since a small error in the forces can change them much.", "In our tests, two codes' Grüneisen parameters differed by up to 0.15 for lines above 170 cm⁻¹, and mostly by up to 0.4 for those from 90 to 150, and none under 90 was compared. For a line near 90 cm⁻¹ that pressure softens fast, they were −5.9 and −4.4.", "Polar modes are taken at their transverse frequencies.", "Wavevectors q are in the reciprocal axes of the conventional cell.", "The vibrations are calculated without spin–orbit coupling, which can shift them with such heavy atoms.", "The remaining notes are on the crystal's structure and ground state.", "With spin–orbit coupling a gap in r²SCAN is usually too narrow, so it needn't be nearer the real one than the gap without."], "caution": "Some of these results are doubtful; see the notes after them.", "values": {"highest_mode_slope_cm-1_per_GPa": 5.4, "highest_mode_gruneisen_parameter": 1.25, "least_gruneisen_parameter_of_modes_from_50_cm-1": 0.8, "modes": [{"frequency_cm-1": 19, "symmetry": "Eu", "allowed_in": "infrared", "gruneisen_parameter": null, "slope_cm-1_per_GPa": null, "kinetic_energy_and_motion": "O 61%, Bi 23%, La 16%; stretches Bi–O"}, {"frequency_cm-1": 56, "symmetry": "Au", "allowed_in": "infrared", "gruneisen_parameter": 6.2, "slope_cm-1_per_GPa": 2.9, "kinetic_energy_and_motion": "O 48%, La 31%, Bi 21%"}, {"frequency_cm-1": 68, "symmetry": "Eu", "allowed_in": "infrared", "gruneisen_parameter": 5.6, "slope_cm-1_per_GPa": 3.2, "kinetic_energy_and_motion": "Bi 55%, La 30%"}, {"frequency_cm-1": 70, "symmetry": "Au", "allowed_in": "infrared", "gruneisen_parameter": 10.5, "slope_cm-1_per_GPa": 6.1, "kinetic_energy_and_motion": "Bi 42%, La 32%, O 26%"}, {"frequency_cm-1": 80, "symmetry": "Eu", "allowed_in": "infrared", "gruneisen_parameter": 5.3, "slope_cm-1_per_GPa": 3.6, "kinetic_energy_and_motion": "La 56%, Bi 24%, O 20%"}, {"frequency_cm-1": 103, "symmetry": "Ag", "allowed_in": "Raman", "gruneisen_parameter": 0.8, "slope_cm-1_per_GPa": 0.7, "kinetic_energy_and_motion": "La 97%"}, {"frequency_cm-1": 106, "symmetry": "Au", "allowed_in": "infrared", "gruneisen_parameter": 4.1, "slope_cm-1_per_GPa": 3.7, "kinetic_energy_and_motion": "Bi 49%, La 28%, O 23%"}, {"frequency_cm-1": 116, "symmetry": "Eg", "allowed_in": "Raman", "gruneisen_parameter": 1.2, "slope_cm-1_per_GPa": 1.2, "kinetic_energy_and_motion": "La 98%"}, {"frequency_cm-1": 117, "symmetry": "Au", "allowed_in": "infrared", "gruneisen_parameter": 1.0, "slope_cm-1_per_GPa": 1.0, "kinetic_energy_and_motion": "La 60%, Bi 38%"}, {"frequency_cm-1": 126, "symmetry": "Ag", "allowed_in": "Raman", "gruneisen_parameter": 1.6, "slope_cm-1_per_GPa": 1.7, "kinetic_energy_and_motion": "La 99%"}, {"frequency_cm-1": 142, "symmetry": "Eg", "allowed_in": "Raman", "gruneisen_parameter": 1.2, "slope_cm-1_per_GPa": 1.4, "kinetic_energy_and_motion": "La 95%"}, {"frequency_cm-1": 145, "symmetry": "Eu", "allowed_in": "infrared", "gruneisen_parameter": 0.8, "slope_cm-1_per_GPa": 0.9, "kinetic_energy_and_motion": "La 45%, Bi 43%"}, {"frequency_cm-1": 174, "symmetry": "Eu", "allowed_in": "infrared", "gruneisen_parameter": 1.88, "slope_cm-1_per_GPa": 2.7, "kinetic_energy_and_motion": "La 61%, Bi 20%, O 19%"}, {"frequency_cm-1": 181, "symmetry": "Ag", "allowed_in": "Raman", "gruneisen_parameter": 1.21, "slope_cm-1_per_GPa": 1.8, "kinetic_energy_and_motion": "La 96%"}, {"frequency_cm-1": 192, "symmetry": "Au", "allowed_in": "infrared", "gruneisen_parameter": 1.21, "slope_cm-1_per_GPa": 1.9, "kinetic_energy_and_motion": "La 50%, O 36%"}, {"frequency_cm-1": 197, "symmetry": "Eg", "allowed_in": "Raman", "gruneisen_parameter": 1.4, "slope_cm-1_per_GPa": 2.3, "kinetic_energy_and_motion": "La 89%"}, {"frequency_cm-1": 208, "symmetry": "Eu", "allowed_in": "infrared", "gruneisen_parameter": 1.77, "slope_cm-1_per_GPa": 3.1, "kinetic_energy_and_motion": "O 84%; stretches La–O"}, {"frequency_cm-1": 225, "symmetry": "Eg", "allowed_in": "Raman", "gruneisen_parameter": 1.17, "slope_cm-1_per_GPa": 2.2, "kinetic_energy_and_motion": "O 88%"}, {"frequency_cm-1": 226, "symmetry": "Au", "allowed_in": "infrared", "gruneisen_parameter": 1.84, "slope_cm-1_per_GPa": 3.5, "kinetic_energy_and_motion": "O 69%, La 27%"}, {"frequency_cm-1": 240, "symmetry": "Ag", "allowed_in": "Raman", "gruneisen_parameter": 1.28, "slope_cm-1_per_GPa": 2.6, "kinetic_energy_and_motion": "O 99%; stretches La–O"}, {"frequency_cm-1": 263, "symmetry": "Au", "allowed_in": "infrared", "gruneisen_parameter": 2.82, "slope_cm-1_per_GPa": 6.2, "kinetic_energy_and_motion": "O 93%; stretches La–O"}, {"frequency_cm-1": 268, "symmetry": "Eu", "allowed_in": "infrared", "gruneisen_parameter": 1.91, "slope_cm-1_per_GPa": 4.3, "kinetic_energy_and_motion": "O 88%; stretches La–O"}, {"frequency_cm-1": 279, "symmetry": "Eu", "allowed_in": "infrared", "gruneisen_parameter": 1.53, "slope_cm-1_per_GPa": 3.6, "kinetic_energy_and_motion": "O 94%; stretches La–O"}, {"frequency_cm-1": 281, "symmetry": "Eg", "allowed_in": "Raman", "gruneisen_parameter": 1.39, "slope_cm-1_per_GPa": 3.3, "kinetic_energy_and_motion": "O 97%; stretches La–O"}, {"frequency_cm-1": 286, "symmetry": "Au", "allowed_in": "infrared", "gruneisen_parameter": 1.77, "slope_cm-1_per_GPa": 4.2, "kinetic_energy_and_motion": "O 96%; stretches La–O"}, {"frequency_cm-1": 291, "symmetry": "Ag", "allowed_in": "Raman", "gruneisen_parameter": 1.66, "slope_cm-1_per_GPa": 4.0, "kinetic_energy_and_motion": "O 98%; stretches La–O"}, {"frequency_cm-1": 292, "symmetry": "Eg", "allowed_in": "Raman", "gruneisen_parameter": 1.86, "slope_cm-1_per_GPa": 4.5, "kinetic_energy_and_motion": "O 99%; stretches La–O"}, {"frequency_cm-1": 296, "symmetry": "Ag", "allowed_in": "Raman", "gruneisen_parameter": 1.01, "slope_cm-1_per_GPa": 2.5, "kinetic_energy_and_motion": "O 98%; stretches La–O"}, {"frequency_cm-1": 303, "symmetry": "Eu", "allowed_in": "infrared", "gruneisen_parameter": 2.36, "slope_cm-1_per_GPa": 6.0, "kinetic_energy_and_motion": "O 95%; stretches La–O"}, {"frequency_cm-1": 316, "symmetry": "Ag", "allowed_in": "Raman", "gruneisen_parameter": 1.82, "slope_cm-1_per_GPa": 4.8, "kinetic_energy_and_motion": "O 100%; stretches La–O"}, {"frequency_cm-1": 327, "symmetry": "Au", "allowed_in": "infrared", "gruneisen_parameter": 1.53, "slope_cm-1_per_GPa": 4.2, "kinetic_energy_and_motion": "O 97%; stretches La–O"}, {"frequency_cm-1": 343, "symmetry": "Eg", "allowed_in": "Raman", "gruneisen_parameter": 1.76, "slope_cm-1_per_GPa": 5.0, "kinetic_energy_and_motion": "O 99%; stretches La–O"}, {"frequency_cm-1": 389, "symmetry": "Eg", "allowed_in": "Raman", "gruneisen_parameter": 1.62, "slope_cm-1_per_GPa": 5.3, "kinetic_energy_and_motion": "O 100%; stretches La–O and Bi–O"}, {"frequency_cm-1": 434, "symmetry": "Au", "allowed_in": "infrared", "gruneisen_parameter": 0.99, "slope_cm-1_per_GPa": 3.6, "kinetic_energy_and_motion": "O 98%; stretches La–O"}, {"frequency_cm-1": 481, "symmetry": "Ag", "allowed_in": "Raman", "gruneisen_parameter": 1.35, "slope_cm-1_per_GPa": 5.4, "kinetic_energy_and_motion": "O 98%; stretches Bi–O and La–O"}, {"frequency_cm-1": 483, "symmetry": "Eu", "allowed_in": "infrared", "gruneisen_parameter": 1.25, "slope_cm-1_per_GPa": 5.0, "kinetic_energy_and_motion": "O 98%; stretches La–O"}, {"frequency_cm-1": 494, "symmetry": "Eg", "allowed_in": "Raman", "gruneisen_parameter": 1.33, "slope_cm-1_per_GPa": 5.5, "kinetic_energy_and_motion": "O 99%; stretches La–O"}, {"frequency_cm-1": 513, "symmetry": "Ag", "allowed_in": "Raman", "gruneisen_parameter": 1.25, "slope_cm-1_per_GPa": 5.4, "kinetic_energy_and_motion": "O 99%; stretches Bi–O and La–O"}], "bulk_modulus_GPa": 120, "percent_change_of_axes_for_1_percent_of_volume": {"a": 0.3, "c": 0.41}}, "structure": {"cell": {"a": 10.253, "c": 11.95}, "sites": [["La", "18f", 0.0389, 0.2656, 0.2087], ["Bi", "3a", 0, 0, 0], ["Bi", "3b", 0, 0, 0.5], ["O", "18f", 0.028, 0.1879, 0.8713], ["O", "18f", 0.0287, 0.2192, 0.4045]], "relaxed_in": "r²SCAN", "starting_structure": "a calculated one from the Alexandria database"}, "ground_state": {"method": "r²SCAN", "program": "dft", "energy_above_hull_meV_per_atom": 56, "magnetic_order": "none"}, "notes_on_the_results": {"notes": ["The line at 19 cm⁻¹ would turn imaginary within the range of volume, so its slope holds only close to the relaxed crystal.", "The lowest frequency is too near zero to tell whether the crystal would distort, since for such a vibration a real one under 20 cm⁻¹ can't be told from an imaginary one.", "Its harmonic spectrum, by frozen waves, has a mode of 35i cm⁻¹ at q = (0, 1/2, 1), so the crystal may distort at 0 K, and all of this is for the undistorted structure.", "The remaining notes are on the crystal's structure and ground state.", "Without spin–orbit coupling, a wide gap in r²SCAN of an oxide of Bi is typically within about 10% of the measured edge of absorption."]}, "run_times": {"this_property": ["r²SCAN relaxation in a fixed cell, 5 runs (20 atoms, 112 k-points): from 10 s (3 steps) to 25 s (5 steps) on 16 vCPUs (AMD EPYC), summing to 80 s.", "r²SCAN DFPT Γ-point phonons with their ground state, 3 runs (20 atoms, 32 k-points): 23 to 42 s each on 16 vCPUs, summing to 1.8 min.", "Together these used 50 vCPU-minutes."]}}